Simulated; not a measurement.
{"formula": "CdZnO2", "space_group": "Pna2_1", "property": "point defect", "of": {"defect": "interstitial H"}, "method": {"name": "HSE06 supercell at one k-point, with the atoms held where r²SCAN left them after a search in PBEsol, and corrected for its size", "program": "VASP 6.6.1, with our DFT code for the band gap and the permittivities, and pydefect 0.10.1 for the correction", "known_error": "Hydrogen's levels were 0.09 eV from measured ones on average in eight semiconductors."}, "notes": ["Only its likeliest places were calculated, so a lower one may have been missed. Only the nearest neighbours are listed, so longer bonds may be left out.", "A shallow level's depth isn't the hybrid's own, since the model takes its mass and permittivity from the study in r²SCAN.", "The remaining notes are on the crystal's structure and ground state.", "The gap of an oxide of Zn, Cd, In or tetravalent Sn in r²SCAN is often half the real one."], "caution": "Some of these results are doubtful; see the notes after them.", "structure": {"cell": {"a": 5.896, "b": 6.891, "c": 5.452}, "sites": [["Cd", "4a", 0.0898, 0.1229, 0], ["Zn", "4a", 0.0765, 0.6266, 0.0028], ["O", "4a", 0.0614, 0.6076, 0.3634], ["O", "4a", 0.1004, 0.1423, 0.4069]], "relaxed_in": "r²SCAN", "starting_structure": "a calculated one from the Alexandria database"}, "values": {"host_band_gap_eV": 1.6, "stable_charges": [1, 0], "transition_levels": [{"charges": "+1/0", "above_valence_band_eV": 1.58, "below_conduction_band_eV": 0.02, "kind": "shallow donor"}]}, "ground_state": {"method": "r²SCAN", "program": "our DFT code", "energy_above_hull_meV_per_atom": 41, "magnetic_order": "none"}, "notes_on_the_results": {"notes": ["Charges from +1 to −1 were calculated, in a supercell of 64 atoms whose images lie 10.6 Å apart. There, at one mean-value k-point, away from Γ, VASP relaxed twelve defect structures with PBEsol, and then, with r²SCAN, the best at each charge that the defect held. A relaxation stops, often at its first step in the second functional, once it is predicted to gain under 4 meV more in the first or 8 meV in the second, and that gain is counted. One that runs out of steps may have up to 50 meV left. The size correction (after Kumagai and Oba) uses a static permittivity of 10.1 to 11.1 by axis, from our DFT code's perturbation theory with r²SCAN. That functional gives this crystal a direct gap of only 0.48 eV, so the permittivity is a rough one, from a coarse k-mesh that avoids the points of high symmetry.", "VASP then ran HSE06 on two of the defect's structures and on the perfect cell, with the atoms held. Those are the states that were stable in r²SCAN or might become so, and the hybrid hasn't tested any other charge. The valence-band top is the perfect cell's highest level, moved by r²SCAN's step from its k-point to the true top, and the gap of 1.6 eV is HSE06's by our DFT code.", "As the Fermi level rises through the gap, the defect's charge goes from +1 to 0. (+1/0) is shallow: no deeper state of its electron was found, and a hydrogen-like model with a calculated band mass of 0.13 free-electron masses binds it by roughly 0.017 eV. No negative state was found to be stable in the gap.", "Counting from the valence-band top, the study from r²SCAN's energies, in the same gap, has (+1/0) shallow, about 0.017 eV from the conduction-band bottom by a hydrogen-like model.", "At a charge of +1, it has 1 O at 0.99 Å.", "In HSE06 some of the charge is in a band at a charge of 0, so that state is left out.", "These further numbers aren't settled. A state at a charge of 0 isn't counted, since some of the charge is in a band. If it is counted, then by HSE06's own states, at +1 and 0, (+1/0) lies 0.57 eV inside the conduction band. The energy of so spread an electron depends on the cell. At its one k-point, the perfect crystal's lowest empty level lies 0.95 eV above the conduction-band bottom, and the electron gains up to 0.15 eV by exchange with itself.", "The remaining notes are on the crystal's structure and ground state.", "Learned potentials relaxed some other structures of this formula and put them higher, and DFT didn't calculate them, so one may still be lower."]}, "run_times": {"this_property": ["Our DFT code, r²SCAN single point (16 atoms, 48 k-points): 11 s on 4 vCPUs (AMD EPYC).", "Our DFT code, HSE06 single point (16 atoms, 90 k-points): 1.8 min on 16 vCPUs (AMD EPYC).", "Our DFT code, r²SCAN single point with band energies (16 atoms, 108 k-points, bands at 4 k-points): 20 s on 4 vCPUs (AMD EPYC).", "Our DFT code, r²SCAN DFPT permittivity and Born charges with their ground state (16 atoms, 32 k-points): 2.6 min on 16 vCPUs (AMD EPYC).", "Our DFT code, r²SCAN DFPT Γ-point phonons with their ground state (16 atoms, 32 k-points): 14 min on 16 vCPUs (AMD EPYC).", "pydefect, finite-size charge corrections, 13 runs: 2 to 3 s each on 4 vCPUs, summing to 28 s.", "Its runs, timed or not, include those on the perfect crystal, and the semilocal search for the defect's structures."]}}